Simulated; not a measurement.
{"formula": "SnO2", "space_group": "P4_2/mnm", "property": "relaxed structure and ground state", "method": {"name": "BEEF-vdW", "program": "VASP 6.6.1", "in_general": "The crystal is relaxed with density functional theory in VASP, a plane-wave PAW code, using BEEF-vdW, a nonlocal van der Waals functional that was trained on molecules, solids and surfaces, with spin. DFT starts from a learned potential's guess (PET-MAD or PET-OMat) where that lies near the starting structure, and from the starting structure too where the guess goes far. A few collinear magnetic orders are tried wherever a moment survives, and the relaxation keeps the starting symmetry unless such an order lowers it. All this is at 0 K, for perfectly ordered crystals, without zero-point energy, spin–orbit coupling or a Hubbard U. VASP gives the energies, forces and stresses, and our own optimiser moves the atoms and the cell, with the stress corrected for the finite cutoff."}, "structure": {"cell": {"a": 4.838, "c": 3.246}, "sites": [["Sn", "2a", 0, 0, 0], ["O", "4f", 0.3065, 0.3065, 0]], "relaxed_in": "BEEF-vdW", "starting_structure": "a measured one from the Crystallography Open Database", "before_relaxation": {"space_group": "P4_2/mnm", "cell": {"a": 4.737, "c": 3.186}, "sites": [["Sn", "2a", 0, 0, 0], ["O", "4f", 0.3056, 0.3056, 0]]}}, "values": {"volume_Å3_per_atom": 12.66, "density_g_per_cm3": 6.59, "formation_energy_eV_per_atom": -1.631, "band_gap_eV": 0.68, "least_direct_gap_eV": 0.68, "magnetic_order": "none"}, "measured": ["Measured at an unlisted temperature: a = 4.737 Å and c = 3.186 Å (Bolzan et al., Acta Crystallographica B, 1997; COD 2101853). The relaxed volume is 6.3% larger. In the measured cell, the relaxed fractional coordinates put every atom within 0.01 Å of its measured place."], "notes_on_the_results": {"notes": ["Relaxed SnO₂: space group P4_2/mnm, 6 atoms in the primitive cell, 12.66 Å³ per atom, 6.59 g/cm³", "Neighbours: Sn has 6 O (4 at 2.09 and 2 at 2.10 Å) [SnO₆ octahedron, angles 78 to 102°]. O has 3 Sn (2 at 2.09 and 1 at 2.10 Å). The shortest Sn–Sn distance is 3.25 Å.", "Formation energy: −1.631 eV per atom, from grey Sn (space group Fd-3m) and O₂ molecules.", "Magnetism: no moments survive from a start with parallel spins.", "Band gap (BEEF-vdW): 0.68 eV, direct, at Γ."]}, "run_times": {"this_calculation": ["VASP, BEEF-vdW single point, 2 runs (6 atoms): 23 s (250 k-points) and 27 s (72 k-points, spin-polarised, light settings) on 16 vCPUs (AMD EPYC).", "The learned potential PET-OMat, finite-difference Hessian to precondition DFT's relaxation (6 atoms): 9 s on 4 vCPUs (AMD EPYC).", "VASP, BEEF-vdW relaxation (6 atoms, 175 k-points, 3 steps): 54 s on 16 vCPUs (AMD EPYC).", "VASP, BEEF-vdW single point with band energies (6 atoms, 250 k-points, bands at 166 k-points): 56 s on 16 vCPUs (Intel Xeon).", "Together these used 43 vCPU-minutes."]}}